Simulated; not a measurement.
{"formula": "Y3Ni4In4", "space_group": "Immm", "property": "optical response and colour of a metal", "method": {"name": "r²SCAN", "program": "dft", "known_error": "In our tests on 21 metals, its reflectance near 633 nm missed the measured one by 4 percentage points in the median, but by 19 to 28 in copper, TiN and AuAl₂, and in an earlier test by 38 in VN."}, "notes": ["The spectrum is that of independent particles, without local fields or spin–orbit coupling. The free electrons' damping isn't calculated, but taken as 0.1 eV. The transitions between bands are smeared by 0.1 eV, and their lifetimes, which would smooth peaks and dips, are left out.", "A reflectance is a flat surface's at normal incidence, and the colour is that of its mirror reflection in daylight. They and ε are means over polarisations. The film is free-standing and has that mean ε, and the sunlight is AM1.5G. The sphere is far smaller than the wavelength, and a value for a range is a mean over photon energy. The dip is the lowest clear local minimum from 390 to 750 nm, and its place is only rough.", "The lowest plasmon is taken as the first energy at which ε₁ rises through zero with an ε₂ under 2, or under 5 if that zero is sharp. The strongest peak of energy loss can lie far higher. Over 8 eV ε₁ often grazes zero, so the plasmon can be many eV wide, and another zero could have counted. Its energy hasn't been tested against measurement."], "values": {"unscreened_plasma_energy_of_free_electrons_eV": 3.61, "least_unscreened_plasma_energy_over_polarisations_eV": 2.78, "polarisation_of_plasmon_and_onset": "along a", "lowest_plasmon_eV": 12.98, "interband_onset_eV": null, "reflectance_percent": {"450 nm": 58, "550 nm": 54, "633 nm": 54, "650 nm": 55}, "permittivity_at_633_nm": {"ε1": -2.4, "ε2": 18}, "dip_in_reflectance": {"wavelength_nm": 600, "reflectance_percent": 53}, "interband_ε2": {"0.5 eV": 95, "0.75 eV": 52, "1 eV": 31, "1.25 eV": 23, "1.5 eV": 21, "2 eV": 17, "3 eV": 12, "5 eV": 6.5}, "plasmonic_quality_−ε1/ε2_at_633_nm": 0.13, "colour_CIELAB": {"L*": 79, "a*": 0, "b*": -2, "C*": 2}, "sunlight_absorbed_by_an_opaque_piece_percent": 39, "daylight_through_a_10_nm_film_percent": 25, "width_of_hyperbolic_range_eV": 0.0, "absorption_of_a_small_sphere_in_water_um2_per_um3": {"400 to 700 nm": 17, "700 to 1350 nm": 6.0}, "mean_interband_ε2_from_800_to_2500_nm": 40}, "structure": {"cell": {"a": 3.885, "b": 7.72, "c": 14.409}, "sites": [["Y", "2a", 0, 0, 0], ["Y", "4j", 0.5, 0, 0.3841], ["Ni", "4h", 0, 0.1788, 0.5], ["Ni", "4i", 0, 0, 0.2308], ["In", "8l", 0, 0.3057, 0.3316]], "relaxed_in": "r²SCAN", "starting_structure": "a guess, made by putting other elements into a known structure and scaling its cell"}, "ground_state": {"method": "r²SCAN", "program": "dft", "energy_above_hull_meV_per_atom": 98, "magnetic_order": "none"}, "notes_on_the_results": {"notes": ["The free electrons' plasma energy is 3.61 eV (4.7 along a, 3.1 along b and 2.8 along c). The plasmon is given for light polarised along a, where the crystal conducts best. With the transitions between bands, the lowest plasmon lies at 12.98 eV, where that polarisation's ε₁ rises through zero and ε₂, with the free electrons' part, is 0.51.", "For light polarised along a, the ε₂ of the transitions between bands is already over 1 at 0.3 eV, the lowest energy that is looked at, so no onset is given. A clear window, in which it stays under 1 just above the plasmon, is looked for only where the plasmon lies under 5 eV.", "At 633 nm, by axis, ε is −6.8 + 18i along a, 0.09 + 14i along b and −0.43 + 22i along c. Depending on the polarisation, it reflects 60% along a, 47% along b and 56% along c, a contrast of 13 points.", "The absorption of a small sphere of it in water has no strong, clear peak between 0.5 and 5 eV, but rises to 76 μm² per μm³ by 5 eV. The sphere's plasmon needs ε₁ near −3.5 and a small ε₂.", "From 1.96 eV to 2.57 eV, ε₁ is negative for one polarisation and positive for another. But to count as hyperbolic it has to be larger in size than ε₂ in both, and no such range is 0.05 eV wide. Within that stretch it comes nearest at 2.21 eV, where ε is −4.0 + 15i along a, 5.5 + 16i along b and −7.4 + 21i along c."]}, "run_times": {"this_property": ["r²SCAN single point with independent-particle optics (11 atoms, 288 k-points, 144-point k-mesh for the optics, 179 bands, k·p interpolation between the k-points): 2.9 min on 4 vCPUs (AMD EPYC)."]}}